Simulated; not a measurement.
{"material": "amorphous HfSnO₄ on GaN", "family": "amorphous insulators on GaN and silicon carbide", "design": {"channel": "GaN", "host": "Hf", "guest": "Sn", "share": 0.5, "nitrogen": 0}, "what": "one cell of amorphous HfSnO₄", "formula": "Hf17Sn17O68", "method": "Quenched from the melt with the learned potential PET-MAD, which also gave the vibrations, and relaxed with its cell in r²SCAN (our DFT code). The gap with vibrations is from one snapshot, so its difference from the gap at rest is noisy. A gap is at Γ. It passes over one filled level for every 20 anions, and up to as many empty ones that are spread over fewer than ten atoms. The optical permittivity is from r²SCAN in VASP.", "check_against_measurements": {"summary": "Barriers for holes were compared with 18 photoemission values from three groups, mostly of simple oxides on GaN. A change of insulator within one group's values was 0.63 eV off, against 1.03 eV for predicting no change, but among the metal oxides alone it was hardly better than predicting no change. Barriers for electrons failed the same check (1.6 eV off, no better than no change), and oxynitrides, the interface's own dipole and the other properties are unchecked.", "properties": {"barrier for holes": {"bar": "missed, with an error in a change of 0.63 eV, where 0.5 was allowed and predicting no change gives 1.03", "least_change_taken_as_resolved": "0.65 eV"}}, "failed": {"barrier for electrons": "an error in a change of 1.63 eV, against a bar of 0.50 and 1.60 for predicting no change"}}, "known_limit": "Against 12 measured cases on GaN and SiC, ten of this method's conduction edges were within about 0.8 eV, as often high as low. MgO's was about 3 eV too low, and that of an oxide of Al and Ti 1.5 eV too high. So a change in the barrier for electrons between insulators was no better than predicting none.", "caveats": ["By our own rule, a cell is partly crystallised if its cations' strongest Bragg peak is over half a perfect crystal's. Glassy ones have 0.15 to 0.4 of it, and some lie between.", "The hybrid's gaps of these glasses can miss those of real films by about 2 eV either way. Silica's is 9.9 eV against a measured 8.9 (Afanas'ev and Stesmans, 2000), and MgO's barriers on GaN are 2.3 eV for holes and 0.1 for electrons, against a measured 1.2 and 2.8 (Supardan and colleagues, 2019)."], "quench_ps": 13.8, "partly_crystallised": false, "density_g_cm3": 7.58, "optical_permittivity_zz": 4.021, "gap_ev": {"r2scan": 2.499, "hse06": 3.511, "dielectric_dependent_pbe0": 4.242, "dielectric_dependent_pbe0_with_vibrations": 4.25}, "cations": {"Hf": {"anions_around": 6.471, "median_bond_angstrom": 2.112}, "Sn": {"anions_around": 5.824, "median_bond_angstrom": 2.076}}, "largest_force_left_ev_angstrom": 0.026, "structure_from_learned_potential": {"lattice_angstrom": [[11.048, 0.0, 0.0], [0.0, 11.048, 0.0], [0.0, 0.0, 11.048]], "sites_fractional": [["O", 0.6043, 0.1124, 0.7791], ["Hf", 0.553, 0.2241, 0.932], ["Hf", 0.0345, 0.496, 0.4155], ["Hf", 0.1854, 0.5548, 0.7232], ["O", 0.8482, 0.0292, 0.788], ["O", 0.1186, 0.38, 0.7284], ["O", 0.7391, 0.9534, 0.9842], ["Hf", 0.642, 0.1924, 0.6095], ["Hf", 0.8672, 0.7037, 0.6923], ["Sn", 0.5805, 0.9407, 0.4646], ["O", 0.735, 0.2228, 0.9662], ["O", 0.659, 0.0186, 0.2987], ["Hf", 0.2358, 0.4063, 0.9774], ["Sn", 0.5605, 0.3495, 0.3016], ["O", 0.6498, 0.4962, 0.3236], ["O", 0.4971, 0.0923, 0.527], ["O", 0.2101, 0.2204, 0.4597], ["O", 0.1934, 0.2344, 0.8922], ["Sn", 0.9619, 0.6275, 0.9774], ["O", 0.4917, 0.5501, 0.5603], ["Sn", 0.8691, 0.0931, 0.9701], ["Hf", 0.7827, 0.1424, 0.3725], ["O", 0.6476, 0.7136, 0.2124], ["O", 0.2064, 0.4928, 0.3172], ["O", 0.1629, 0.4861, 0.5404], ["O", 0.3632, 0.7526, 0.1109], ["O", 0.349, 0.3829, 0.6231], ["O", 0.9724, 0.2247, 0.0291], ["O", 0.9012, 0.5752, 0.3013], ["Hf", 0.9602, 0.3174, 0.6518], ["O", 0.3485, 0.4965, 0.0825], ["O", 0.8657, 0.3228, 0.7946], ["Sn", 0.1217, 0.787, 0.5575], ["O", 0.9445, 0.0597, 0.4183], ["O", 0.3665, 0.6528, 0.3294], ["O", 0.876, 0.7486, 0.0962], ["O", 0.2641, 0.9076, 0.5234], ["Hf", 0.9519, 0.3451, 0.1553], ["O", 0.9629, 0.7762, 0.8638], ["O", 0.094, 0.9353, 0.6861], ["O", 0.8655, 0.0205, 0.1635], ["O", 0.1244, 0.1525, 0.201], ["Sn", 0.105, 0.8854, 0.8569], ["O", 0.1161, 0.4102, 0.1135], ["O", 0.3151, 0.0835, 0.6705], ["O", 0.3135, 0.0009, 0.1297], ["Hf", 0.2546, 0.251, 0.717], ["O", 0.0759, 0.6883, 0.4097], ["O", 0.8686, 0.475, 0.0486], ["Hf", 0.9292, 0.0275, 0.6165], ["O", 0.6411, 0.2477, 0.4273], ["O", 0.5568, 0.2419, 0.1597], ["Sn", 0.0177, 0.0273, 0.2591], ["O", 0.4868, 0.0779, 0.0075], ["O", 0.8199, 0.2591, 0.2511], ["O", 0.2968, 0.2619, 0.1011], ["O", 0.3676, 0.1541, 0.3112], ["O", 0.5918, 0.411, 0.916], ["O", 0.7537, 0.6413, 0.5576], ["Hf", 0.4815, 0.0742, 0.1976], ["O", 0.4423, 0.9317, 0.3411], ["O", 0.1007, 0.8769, 0.261], ["O", 0.2422, 0.7756, 0.795], ["O", 0.4145, 0.2793, 0.8249], ["O", 0.5476, 0.8978, 0.1287], ["Sn", 0.4017, 0.9, 0.0033], ["Sn", 0.4803, 0.7706, 0.258], ["Sn", 0.3189, 0.08, 0.4743], ["Sn", 0.6674, 0.948, 0.8174], ["O", 0.0947, 0.6631, 0.126], ["O", 0.6198, 0.3481, 0.6788], ["Hf", 0.3313, 0.5202, 0.4763], ["Sn", 0.9857, 0.7379, 0.2541], ["O", 0.0401, 0.3385, 0.3236], ["Hf", 0.2295, 0.2998, 0.2824], ["O", 0.7248, 0.0128, 0.5444], ["Hf", 0.7379, 0.6407, 0.3656], ["O", 0.2663, 0.9792, 0.8986], ["O", 0.8375, 0.5813, 0.8373], ["Hf", 0.4835, 0.4521, 0.7437], ["O", 0.5957, 0.7596, 0.4323], ["O", 0.8298, 0.8128, 0.318], ["Sn", 0.3445, 0.9053, 0.7089], ["O", 0.0511, 0.1593, 0.6531], ["O", 0.8276, 0.1999, 0.5684], ["O", 0.4965, 0.8594, 0.6158], ["O", 0.9178, 0.4458, 0.5373], ["O", 0.3215, 0.4997, 0.8325], ["O", 0.4885, 0.8822, 0.8457], ["Sn", 0.7691, 0.4181, 0.9028], ["O", 0.0408, 0.6566, 0.6677], ["O", 0.5593, 0.6127, 0.777], ["O", 0.2727, 0.6705, 0.5902], ["Sn", 0.5828, 0.6941, 0.623], ["Sn", 0.2595, 0.6086, 0.1822], ["Hf", 0.7417, 0.8698, 0.1583], ["O", 0.7157, 0.8084, 0.7222], ["O", 0.1079, 0.5473, 0.9035], ["O", 0.0466, 0.0075, 0.9806], ["O", 0.3954, 0.3866, 0.353], ["O", 0.9317, 0.841, 0.5753], ["Sn", 0.2026, 0.1171, 0.0312]]}, "structure_after_r2scan": {"lattice_angstrom": [[10.974, -0.493, -0.552], [-0.493, 11.276, 0.295], [-0.552, 0.295, 10.926]], "sites_fractional": [["O", 0.6328, 0.106, 0.7752], ["Hf", 0.5864, 0.2064, 0.9095], ["Hf", 0.0129, 0.4706, 0.3708], ["Hf", 0.1733, 0.5864, 0.7446], ["O", 0.8739, 0.027, 0.7946], ["O", 0.0757, 0.4287, 0.7849], ["O", 0.7425, 0.9329, 0.9651], ["Hf", 0.6586, 0.2201, 0.6199], ["Hf", 0.8866, 0.7349, 0.6839], ["Sn", 0.6126, 0.9521, 0.4713], ["O", 0.7791, 0.2079, 0.9793], ["O", 0.6743, 0.0692, 0.3348], ["Hf", 0.2016, 0.4105, 0.9679], ["Sn", 0.5232, 0.3479, 0.3215], ["O", 0.6064, 0.5043, 0.3498], ["O", 0.5329, 0.0846, 0.5395], ["O", 0.2097, 0.1691, 0.4632], ["O", 0.2009, 0.2309, 0.8942], ["Sn", 0.9759, 0.6169, 0.9792], ["O", 0.4604, 0.553, 0.5845], ["Sn", 0.8895, 0.0643, 0.9744], ["Hf", 0.8076, 0.2212, 0.3813], ["O", 0.6273, 0.7046, 0.2059], ["O", 0.1884, 0.4762, 0.3097], ["O", 0.1086, 0.4491, 0.5337], ["O", 0.3607, 0.7703, 0.1158], ["O", 0.3068, 0.3616, 0.6313], ["O", 0.009, 0.1968, 0.0372], ["O", 0.8726, 0.5743, 0.2978], ["Hf", 0.9643, 0.3559, 0.6434], ["O", 0.323, 0.5059, 0.0799], ["O", 0.8029, 0.3506, 0.7317], ["Sn", 0.1303, 0.7745, 0.527], ["O", 0.9302, 0.0861, 0.4277], ["O", 0.359, 0.6521, 0.3364], ["O", 0.872, 0.7313, 0.0831], ["O", 0.2776, 0.8981, 0.5286], ["Hf", 0.9049, 0.3238, 0.0922], ["O", 0.9777, 0.7848, 0.8548], ["O", 0.1158, 0.0319, 0.7263], ["O", 0.8761, 0.9938, 0.1569], ["O", 0.1459, 0.1053, 0.235], ["Sn", 0.1204, 0.8989, 0.8494], ["O", 0.0541, 0.4464, 0.0536], ["O", 0.35, 0.0734, 0.6647], ["O", 0.3347, 0.0277, 0.1185], ["Hf", 0.2467, 0.2005, 0.72], ["O", 0.0836, 0.6542, 0.393], ["O", 0.8339, 0.4775, 0.0091], ["Hf", 0.9493, 0.054, 0.6266], ["O", 0.6515, 0.2757, 0.4373], ["O", 0.5409, 0.2654, 0.1731], ["Sn", 0.0042, 0.0183, 0.2977], ["O", 0.5292, 0.0848, 0.0241], ["O", 0.791, 0.2953, 0.2191], ["O", 0.2449, 0.2869, 0.1234], ["O", 0.3966, 0.168, 0.3244], ["O", 0.5979, 0.3835, 0.9091], ["O", 0.7551, 0.646, 0.5578], ["Hf", 0.5078, 0.0919, 0.2128], ["O", 0.4525, 0.9406, 0.3514], ["O", 0.08, 0.87, 0.3411], ["O", 0.2117, 0.7908, 0.7404], ["O", 0.4182, 0.2478, 0.8234], ["O", 0.5679, 0.9108, 0.1574], ["Sn", 0.4261, 0.9198, 0.0136], ["Sn", 0.4799, 0.779, 0.2728], ["Sn", 0.3483, 0.0656, 0.4726], ["Sn", 0.6835, 0.9362, 0.7806], ["O", 0.0929, 0.6776, 0.1368], ["O", 0.5668, 0.3433, 0.6566], ["Hf", 0.2957, 0.5027, 0.4924], ["Sn", 0.9796, 0.7308, 0.2531], ["O", 0.0224, 0.3094, 0.2804], ["Hf", 0.2114, 0.2789, 0.3039], ["O", 0.7527, 0.9624, 0.6007], ["Hf", 0.7242, 0.6372, 0.3646], ["O", 0.2963, 0.958, 0.8826], ["O", 0.8792, 0.5898, 0.8078], ["Hf", 0.4577, 0.4254, 0.7545], ["O", 0.6037, 0.7704, 0.4317], ["O", 0.8312, 0.8058, 0.3072], ["Sn", 0.3672, 0.8995, 0.7135], ["O", 0.0593, 0.2188, 0.6492], ["O", 0.8341, 0.1929, 0.5863], ["O", 0.5185, 0.8493, 0.6291], ["O", 0.8854, 0.38, 0.4638], ["O", 0.3147, 0.4947, 0.8306], ["O", 0.505, 0.8807, 0.8569], ["Sn", 0.743, 0.4681, 0.838], ["O", 0.0235, 0.6474, 0.6306], ["O", 0.6028, 0.5661, 0.7744], ["O", 0.2569, 0.6486, 0.585], ["Sn", 0.5917, 0.6826, 0.6262], ["Sn", 0.255, 0.6104, 0.1802], ["Hf", 0.7436, 0.8397, 0.1332], ["O", 0.7224, 0.7732, 0.7499], ["O", 0.1439, 0.618, 0.9166], ["O", 0.0696, 0.9868, 0.9918], ["O", 0.3697, 0.3799, 0.3851], ["O", 0.9858, 0.8703, 0.5881], ["Sn", 0.1889, 0.1257, 0.0542]]}, "run_times": ["r²SCAN and HSE06 on the channel's crystal in our DFT code (4 atoms): 11 s on 16 vCPUs (Intel Xeon).", "melt, quench and vibrations of the glass with PET-MAD, 6 runs (102 atoms): 1,471 to 1,591 s each on 4 vCPUs (AMD EPYC).", "r²SCAN relaxation of the glass in our DFT code, 6 runs (102 atoms): 178 to 935 s each on 16 vCPUs (AMD EPYC, Intel Xeon).", "levels of the glass in our DFT code, once with HSE06 and twice with dielectric-dependent PBE0, 6 runs (102 atoms): 383 to 2,407 s each on 16 vCPUs (AMD EPYC, Intel Xeon).", "melt and quench of the insulator on the channel with PET-MAD, 10 runs (285 atoms): 1,257 to 2,180 s each on 16 vCPUs (AMD EPYC).", "r²SCAN relaxation of the stack in our DFT code, 10 runs (375 atoms): 506 to 1,375 s each on 16 vCPUs (AMD EPYC, Intel Xeon)."]}